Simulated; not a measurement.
{"formula": "C6H8N2NiO4S", "space_group": "Cmcm", "property": "band gap", "method": {"name": "HSE06, without phonons or spin–orbit coupling", "program": "dft", "known_error": "In our tests on 44 magnetic insulators of 3d metals, HSE06 missed the measured gap, mostly an edge of absorption, by 0.7 eV on average, and was usually too wide."}, "notes": ["Whether the gap is direct is judged in the zone of the magnetic cell, which is twice as large as the crystal's primitive cell and folds its bands.", "Excitations within a partly filled d shell can absorb light far below this gap.", "The remaining notes are on the crystal's structure and ground state.", "r²SCAN+rVV10 can choose the wrong magnetic order, or give one to a crystal that really has none."], "values": {"band_gap_eV": 3.83, "gap_type": "indirect, but nearly direct", "least_direct_gap_eV": 3.85}, "structure": {"cell": {"a": 6.426, "b": 7.149, "c": 16.232}, "sites": [["N", "8f", 0, 0.1974, 0.1502], ["H", "16h", 0.1283, 0.2799, 0.1565], ["H", "16h", 0.1678, 0.4084, 0.5654], ["Ni", "4c", 0, 1.0182, 0.25], ["C", "8f", 0, 0.1006, 0.0734], ["C", "16h", 0.1873, 0.0498, 0.0366], ["O", "8f", 0, 0.2414, 0.6771], ["O", "8g", 0.1829, 0.5064, 0.25], ["S", "4c", 0, 0.633, 0.25]], "relaxed_in": "r²SCAN+rVV10", "starting_structure": "a measured one from the Crystallography Open Database"}, "ground_state": {"method": "r²SCAN+rVV10", "program": "dft", "energy_above_hull_meV_per_atom": 160, "band_gap_eV": 2.42, "magnetic_order": "antiferromagnetic"}, "run_times": {"this_property": ["HSE06 single point with band energies (88 atoms, 12 k-points, bands at 6 k-points, spin-polarised): 1.8 min on 32 vCPUs (AMD EPYC)."]}}